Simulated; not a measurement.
{"formula": "PtAl6Si2", "space_group": "P-62m", "property": "optical response and colour of a metal", "method": {"name": "r²SCAN", "program": "dft", "known_error": "In our tests on 21 metals, its reflectance near 633 nm missed the measured one by 4 percentage points in the median, but by 19 to 28 in copper, TiN and AuAl₂, and in an earlier test by 38 in VN."}, "notes": ["The spectrum is that of independent particles, without local fields or spin–orbit coupling. The free electrons' damping isn't calculated, but taken as 0.1 eV. The transitions between bands are smeared by 0.1 eV, and their lifetimes, which would smooth peaks and dips, are left out.", "A reflectance is a flat surface's at normal incidence, and the colour is that of its mirror reflection in daylight. They and ε are means over polarisations. The film is free-standing and has that mean ε, and the sunlight is AM1.5G. The sphere is far smaller than the wavelength, and a value for a range is a mean over photon energy.", "The lowest plasmon is taken as the first energy at which ε₁ rises through zero with an ε₂ under 2, or under 5 if that zero is sharp. The strongest peak of energy loss can lie far higher. Over 8 eV ε₁ often grazes zero, so the plasmon can be many eV wide, and another zero could have counted. Its energy hasn't been tested against measurement."], "structure": {"cell": {"a": 6.637, "c": 3.793}, "sites": [["Pt", "1a", 0, 0, 0], ["Al", "3f", 0.3911, 0, 0], ["Al", "3g", 0.7411, 0, 0.5], ["Si", "2d", "1/3", "2/3", 0.5]], "relaxed_in": "r²SCAN", "starting_structure": "a calculated one from the Alexandria database"}, "values": {"unscreened_plasma_energy_of_free_electrons_eV": 5.51, "least_unscreened_plasma_energy_over_polarisations_eV": 4.42, "polarisation_of_plasmon_and_onset": "along c", "lowest_plasmon_eV": 17.77, "interband_onset_eV": null, "reflectance_percent": {"450 nm": 70, "550 nm": 68, "633 nm": 63, "650 nm": 62}, "permittivity_at_633_nm": {"ε1": 11, "ε2": 46}, "interband_ε2": {"0.5 eV": 59, "0.75 eV": 46, "1 eV": 37, "1.25 eV": 35, "1.5 eV": 35, "2 eV": 48, "3 eV": 26, "5 eV": 5.6}, "colour_CIELAB": {"L*": 86, "a*": -2, "b*": -2, "C*": 3}, "sunlight_absorbed_by_an_opaque_piece_percent": 33, "daylight_through_a_10_nm_film_percent": 7, "width_of_hyperbolic_range_eV": 0.0, "absorption_of_a_small_sphere_in_water_um2_per_um3": {"400 to 700 nm": 6.6, "700 to 1350 nm": 3.3}, "mean_interband_ε2_from_800_to_2500_nm": 40}, "ground_state": {"method": "r²SCAN", "program": "dft", "energy_above_hull_meV_per_atom": 93, "magnetic_order": "none"}, "notes_on_the_results": {"notes": ["The free electrons' plasma energy is 5.51 eV (4.4 across c and 7.2 along c). The plasmon is given for light polarised along c, where the crystal conducts best. That polarisation's ε₁ first rises through zero at 1.74 eV, but with an ε₂ of 30 that is too damped to count as a plasmon. The lowest zero that is sharp, or has little loss, is the plasmon at 17.77 eV.", "Up to 8 eV, the mean ε₂ of the transitions between bands has a local peak of 51 at 2.1 eV. For light polarised along c, the ε₂ of the transitions between bands is already over 1 at 0.3 eV, the lowest energy that is looked at, so no onset is given. A clear window, in which it stays under 1 just above the plasmon, is looked for only where the plasmon lies under 5 eV.", "At 633 nm, depending on the polarisation, it reflects 66% across c and 59% along c, a contrast of 7 points.", "The absorption of a small sphere of it in water has no strong, clear peak between 0.5 and 5 eV, but rises to 50 μm² per μm³ by 5 eV. The sphere's plasmon needs ε₁ near −3.5 and a small ε₂.", "From 0.67 eV to 1.74 eV, ε₁ is negative for one polarisation and positive for another. But to count as hyperbolic it has to be larger in size than ε₂ in both, and no such range is 0.05 eV wide. Within that stretch it comes nearest at 1.30 eV, where ε is 16 + 39i across c and −12 + 29i along c."]}, "run_times": {"this_property": ["r²SCAN single point with independent-particle optics (9 atoms, 588 k-points, 72 bands, k·p interpolation between the k-points): 47 s on 4 vCPUs (AMD EPYC)."]}}